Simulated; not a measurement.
{"formula": "SrCu4Au3O12", "space_group": "Im-3", "property": "band gap", "method": {"name": "HSE06, without phonons or spin–orbit coupling", "program": "dft", "known_error": "In our tests HSE06 and r²SCAN disagreed on which magnets are half-metals, as on Co₂MnSi and Co₂FeSi, and we have no test of one spin's gap against measurement."}, "notes": ["HSE06 exaggerates a metal's splitting of the spins, and can make a half-metal of one that really has no such gap, or no moments.", "The calculation keeps the crystal's symmetry, so it could miss a gap that needs orbitals or charges to order, or atoms to pair.", "The remaining notes are on the crystal's structure and ground state.", "r²SCAN binds monovalent Cu in oxides too weakly against divalent Cu and the metal, by about 0.1 eV for each Cu atom in our test against measurement. So it makes Cu₂O unstable against CuO and Cu, though the real one is stable.", "Without a U, r²SCAN can turn an insulating oxide or halide with moments into a metal.", "r²SCAN can give a metal moments that are too large, or that the real one lacks, and can choose the wrong order."], "caution": "The crystal's structure or ground state is in some doubt; see the notes after the results.", "structure": {"cell": {"a": 7.494}, "sites": [["Sr", "2a", 0, 0, 0], ["Cu", "8c", 0.25, 0.25, 0.25], ["Au", "6b", 0, 0.5, 0.5], ["O", "24g", 0, 0.1801, 0.3048]], "relaxed_in": "r²SCAN", "starting_structure": "a calculated one from the Alexandria database"}, "values": {"band_gap_eV": 0.0, "sizes_of_the_largest_moments_within_atomic_spheres_μB": {"Cu": 1.03}}, "ground_state": {"method": "r²SCAN", "program": "dft", "energy_above_hull_meV_per_atom": 61, "band_gap_eV": 0.0, "band_gap_with_spin_orbit_eV": 0.0, "magnetic_order": "ferrimagnetic", "kind_of_order_is_decided_in_this_method": false}, "notes_on_the_results": {"notes": ["It is a half-metal in HSE06: the majority spin has a gap of 1.72 eV, with the Fermi level about 0.3 eV above the gap's lower edge.", "In r²SCAN it isn't a half-metal.", "The remaining notes are on the crystal's structure and ground state.", "The magnetic order is undecided, since the runs disagree on how the lowest states rank."]}, "run_times": {"this_property": ["HSE06 single point with band energies, 2 runs (40 atoms, 32 k-points, bands at 5 k-points, spin-polarised): 2.6 to 2.8 min each on 32 vCPUs (Intel Xeon).", "PBEsol+U single point, 6 runs (40 atoms, 2×2×2 k-mesh, spin-polarised): 27 to 63 s each on 4 vCPUs (Intel Xeon), summing to 5.0 min.", "PBEsol+U search for the lowest filling of the orbitals (40 atoms, 2×2×2 k-mesh, spin-polarised, light settings): 96 s on 4 vCPUs (Intel Xeon).", "Together these used 3.3 vCPU-hours."]}}